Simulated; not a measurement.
{"formula": "Rb2Cd2TeSe2", "space_group": "C2/m", "property": "orbital make-up of the electronic states", "method": {"name": "r²SCAN+rVV10, with Löwdin's projections of the states", "program": "our DFT code", "known_error": "In our tests on 61 crystals, our DFT code and VASP agreed within 0.05 eV on a centre and 1 point on a share nine times in ten, but another choice of orbitals often changes a share by 10 to 60% of itself, and typically moves a centre by 0.1 eV, or by 0.3 for an early metal's d and 0.7 for a metal's p."}, "notes": ["Our DFT code projects the states on free atoms' orbitals, made orthogonal by Löwdin's method, and our own script averages over energy, so counts and shares are approximate.", "A shell's centre is the mean energy of the middle 80% of its filled states, over all its element's atoms, and its marks are the means around their 10% and 90% points. Its count includes its share of the bonds, so a formally empty shell has one too.", "In our tests against measurement (in arXiv:1505.05245 and arXiv:2007.11150), r²SCAN put the d states of Zn and Cd 1.6 to 3.2 eV too high.", "Energies are from the valence-band top, and states are counted down to −17 eV. A shell may have gaps between its marks, so its centre is a mean and needn't be a level. Weight in a distant band can pull a mark far out, and the centre too.", "The shares of the highest filled and the lowest empty state are means over any states that are degenerate with them. Those within 0.3 eV can differ, since a flatter band nearby can outweigh that state.", "These states are calculated without spin–orbit coupling, which would split Rb 4p, Se 4p and Te 5p.", "The remaining notes are on the crystal's structure and ground state.", "Without spin–orbit coupling, a narrow gap in r²SCAN+rVV10 of a compound of Sb, Te, Hg or Tl can be too wide as well as too narrow."], "caution": "Some of these results are doubtful; see the notes after them.", "values": {"filled_shells": {"Rb 4p": {"electrons_per_atom": 6.0, "centre_eV": -11.72, "lower_mark_eV": -11.9, "upper_mark_eV": -11.5}, "Cd 4d": {"electrons_per_atom": 10.0, "centre_eV": -8.96, "lower_mark_eV": -9.2, "upper_mark_eV": -8.7}, "Te 5s": {"electrons_per_atom": 1.8, "centre_eV": -10.33, "lower_mark_eV": -11.4, "upper_mark_eV": -8.1}, "Te 5p": {"electrons_per_atom": 5.3, "centre_eV": -1.59, "lower_mark_eV": -3.8, "upper_mark_eV": -0.5}, "Se 4p": {"electrons_per_atom": 5.2, "centre_eV": -2.69, "lower_mark_eV": -4.8, "upper_mark_eV": -1.5}}, "shares_within_0.3_eV_of_the_valence_band_top_percent": {"Te 5p": 92, "Se 4p": 4, "Cd 4d": 1, "the rest": 3}, "shares_within_0.3_eV_of_the_conduction_band_bottom_percent": {"Se 4p": 16, "Te 5s": 7, "Te 5p": 3, "the rest": 74}, "shares_of_the_highest_filled_state_percent": {"Te 5p": 93, "Se 4p": 5, "Cd 4d": 1, "the rest": 2}, "shares_of_the_lowest_empty_state_percent": {"Se 4p": 11, "Te 5s": 8, "the rest": 80}}, "structure": {"cell": {"a": 14.69, "b": 4.372, "c": 9.199, "beta": 124.72}, "sites": [["Rb", "4i", 0.4475, 0, 0.2498], ["Cd", "4i", 0.2021, 0, 0.3245], ["Te", "2a", 0, 0, 0], ["Se", "4i", 0.1697, 0, 0.592]], "relaxed_in": "r²SCAN+rVV10", "starting_structure": "a calculated one from the Alexandria database"}, "ground_state": {"method": "r²SCAN+rVV10", "program": "our DFT code", "energy_above_hull_meV_per_atom": 74, "magnetic_order": "none"}, "notes_on_the_results": {"notes": ["The highest energy at which Rb 4p holds most of the states is −11.54 eV, and the next band begins 0.90 eV above that.", "The rest of the states lies in shells that aren't named, such as most elements' outer s, or in no orbital, as between the atoms. At the conduction-band bottom it is so large that the named shells are a poor description. Most metals' empty p shells aren't projected on, so their neighbours' counts and shares take in part of that weight."]}, "run_times": {"this_property": ["Our DFT code, r²SCAN+rVV10 single point with density of states (7 atoms, 8×8×8 k-mesh, 14×14×14 k-mesh for the density of states): 82 s on 16 vCPUs (Intel Xeon)."]}}